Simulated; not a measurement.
{"formula": "Sr3AlO4F", "space_group": "I4/mcm", "property": "surface energy and band edges", "of": {"face": "(1 1 2)", "termination": "half a plane of Sr4O2, with 2 O at 1.09 Å beneath it as cut"}, "method": {"name": "r²SCAN on a slab, with HSE06 for the band edges that are marked so", "program": "dft", "known_error": "In our tests on ten faces, ionisation energies were on average 0.4 eV off in HSE06 and 0.8 in r²SCAN, and up to 1.1 and 1.7 too low (MgO), and seven faces' affinities 0.3 and 0.4 eV off on average, and up to 0.9 and 1.2; the surface energy is untested."}, "notes": ["The cut leaves half of one plane on each side, and a face that ends in a whole plane can have very different values.", "The cut breaks 25.7 Sr–O (2.45 to 2.84 Å), 5.7 Sr–F (2.51 to 2.79 Å) and 2.9 Al–O (1.77 Å) bonds per nm², for the two new faces together.", "The slab is bare and stoichiometric. A learned potential (PET-OMat) chose its cut and starting positions, from which r²SCAN relaxed it, with its middle held. A reconstruction may have been missed.", "The remaining notes are on the crystal's structure and ground state.", "The gap in r²SCAN is typically 20 to 30% too narrow, by our tests."], "caution": "Some of these results are doubtful; see the notes after them.", "structure": {"cell": {"a": 6.754, "c": 11.158}, "sites": [["Sr", "4a", 0, 0, 0.25], ["Sr", "8h", 0.1677, 0.6677, 0], ["Al", "4b", 0, 0.5, 0.25], ["O", "16l", 0.1426, 0.6426, 0.3517], ["F", "4c", 0, 0, 0]], "relaxed_in": "r²SCAN", "starting_structure": "a calculated one from the Materials Project", "slab": {"atoms": 90, "thickness_A": 18.1, "surface_cell": {"a": 7.34, "b": 9.55, "gamma": 90.0}}}, "values": {"surface_energy_J_per_m2": 1.01, "ionisation_energy_eV": 2.98, "electron_affinity_eV": -2.07, "ionisation_energy_hse06_eV": 3.66, "electron_affinity_hse06_eV": -2.27, "tensile_surface_stress_averaged_over_directions_N_per_m": -0.2, "outer_atoms_move_out_from_slab_middle_A": {"Sr": {"least": -0.47, "greatest": -0.14}, "O": -0.3}}, "ground_state": {"method": "r²SCAN", "program": "dft", "energy_above_hull_meV_per_atom": 0, "magnetic_order": "none"}, "notes_on_the_results": {"notes": ["Relaxing forms new Al–O bonds of 1.76 Å in place of severed ones.", "It moves O atoms by up to 2.8 Å, so the values are of a face that has rearranged, and may no longer end as it was cut.", "The slab's lowest empty level lies 2.6 eV below the crystal's conduction band. It isn't counted as a state of the face, since it is bound by under 0.7 eV, if at all, and so probably spreads into the vacuum.", "The surface stress isn't converged with thickness: a thinner slab gives 0.0 N/m.", "Another cut of this face gives 1.01 J/m²."]}, "run_times": {"this_property": ["The learned potential PET-OMat, first guess at the structure, which DFT may not use (18 atoms): 23 s on 4 vCPUs (Intel Xeon).", "The learned potential PET-OMat, screening and relaxations of candidate slabs, 3 runs (at most 128 atoms): from 1.8 min (1 face) to 6.5 min (12 faces) on 16 vCPUs, summing to 10 min.", "r²SCAN relaxation in a fixed cell, 10 runs (6 k-points, cell with vacuum): from 29 s (72 atoms, 5 steps) to 1.9 min (108 atoms, 6 steps) on 16 vCPUs, summing to 11 min.", "r²SCAN single point, 15 runs (cell with vacuum): from 17 s (54 atoms, 4 k-points) to 61 s (90 atoms, 9 k-points) on 16 vCPUs, summing to 8.4 min.", "r²SCAN single point, 3 runs: from 19 s (18 atoms, 48 k-points) to 31 s (36 atoms, 30 k-points) on 4 vCPUs (Intel Xeon), summing to 78 s.", "r²SCAN single point with band energies, 5 runs (cell with vacuum): from 91 s (90 atoms, 9 k-points, bands at 17 k-points) to 3.2 min (108 atoms, 6 k-points, bands at 17 k-points) on 16 vCPUs (Intel Xeon), summing to 11 min.", "r²SCAN single point with band energies (18 atoms, 3×3×3 k-mesh, bands at 1 k-point): 8 s on 4 vCPUs (Intel Xeon).", "HSE06 single point with band energies (18 atoms, 3×3×3 k-mesh, bands at 3 k-points): 20 s on 16 vCPUs (Intel Xeon).", "HSE06 single point, 5 runs (cell with vacuum): from 65 s (72 atoms, 2 k-points) to 2.1 min (72 atoms, 4 k-points) on 16 vCPUs (Intel Xeon), summing to 8.0 min.", "Together these used 13 vCPU-hours.", "These runs were for 5 cuts of its faces together."]}}